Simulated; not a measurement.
{"formula": "MnRuPt6", "space_group": "C2/m", "property": "Mössbauer parameters", "of": {"nucleus": "99Ru"}, "method": {"name": "r²SCAN", "program": "dft", "known_error": "In our tests its isomer shifts missed 11 measured ones by 0.06 mm/s on average, of a range of 1.9."}, "notes": ["The parameters are for atoms at rest. Velocities are for the γ ray of 89.4 keV. The coupling is eQVzz, for the excited level's tabulated quadrupole moment Q of +231 mb (Stone, IAEA, INDC(NDS)-0833, 2021).", "The hyperfine field rests on the calculated magnetic order, leaves out its orbital and dipolar parts, which can be as large, and isn't given as a value. In our tests on two oxides, with parallel spins, it was 0.9 and 2.9 times the measured one.", "The isomer shift is against Ru metal, from the density at the nucleus by a straight line that is fitted to the measured shifts of 11 sites. Four of those are complex ions, which we calculated in salts of our own choice. We haven't compared this nucleus's calculated couplings with measured ones.", "Spin–orbit coupling is left out, which can move the gradients at and beside Pt. In our tests it moved some heavy elements' by next to nothing, and Bi's in Bi₂Se₃ by over half.", "The gradients are those of the magnetic state, whose order, uneven filling of the orbitals or slight distortion can give a site a gradient or an asymmetry that the structure's symmetry forbids.", "The remaining notes are on the crystal's structure and ground state.", "The magnetic orders were compared without spin–orbit coupling, which is strong on Ru, and can change which is lowest.", "r²SCAN can give a metal moments that are too large, or that the real one lacks, and can choose the wrong order."], "caution": "Some of these results are doubtful; see the notes after them.", "values": {"sites": {"Ru": {"isomer_shift_mm_per_s": -0.4, "quadrupole_coupling_mm_per_s": 0.16, "Vzz_1e21_V_per_m2": 2.04, "asymmetry": 0.72, "Vzz_axis": "at 54° to its shortest bond (to Pt)", "contact_hyperfine_field_T": null}}}, "structure": {"cell": {"a": 8.768, "b": 3.915, "c": 7.82, "beta": 116.58}, "sites": [["Mn", "2a", 0, 0, 0], ["Ru", "2c", 0, 0, 0.5], ["Pt", "4i", 0.2509, 0, 0.3751], ["Pt", "4i", 0.2486, 0, 0.8748], ["Pt", "4i", 0.5001, 0, 0.2487]], "relaxed_in": "r²SCAN", "starting_structure": "a calculated one from the Alexandria database"}, "ground_state": {"method": "r²SCAN", "program": "dft", "energy_above_hull_meV_per_atom": 63, "magnetic_order": "antiferromagnetic"}, "notes_on_the_results": {"notes": ["At Ru, a coarser mesh of k-points changes the quadrupole coupling by 0.01 mm/s.", "At Ru the calculation gives a contact hyperfine field of size 30.2 T.", "By Löwdin's projections, Ru's d orbitals hold 7.11 electrons, and dxy + dx²−y² − (dxz + dyz)/2 − dz² is +0.05, with z along the axis of Vzz. These counts move charge from anions to cations, so they compare only between sites with like neighbours, and to about 0.03 electron. A positive imbalance makes Vzz more positive, but uneven p orbitals, which aren't counted, often outweigh it."]}, "run_times": {"this_property": ["r²SCAN single point with electric field gradients, 2 runs (32 atoms, spin-polarised): 2.2 min (112 k-points) and 6.7 min (200 k-points) on 16 vCPUs (Intel Xeon).", "r²SCAN single point (32 atoms, 240 k-points, spin-polarised): 6.1 min on 16 vCPUs (Intel Xeon).", "Together these used 4.0 vCPU-hours."]}}